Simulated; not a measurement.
{"formula": "Pt2VSe6", "space_group": "P2_1/m", "property": "band gap", "method": {"name": "HSE06, without phonons or spin–orbit coupling", "program": "dft", "known_error": "In our tests HSE06 left no gap in two magnets that are measured to have one of about 1 eV or more."}, "notes": ["The calculation keeps the crystal's symmetry, so it could miss a gap that needs orbitals or charges to order, or atoms to pair.", "The remaining notes are on the crystal's structure and ground state.", "Without a U, r²SCAN+rVV10 can turn an insulating sulfide or selenide with moments into a metal, as r²SCAN did GaV₄S₈ in our tests, though most such metals had no gap in HSE06 either.", "r²SCAN+rVV10 can give a metal moments that are too large, or that the real one lacks, and can choose the wrong order."], "caution": "The crystal's structure or ground state is in some doubt; see the notes after the results.", "values": {"band_gap_eV": 0.0}, "structure": {"cell": {"a": 7.254, "b": 3.606, "c": 15.605, "beta": 103.02}, "sites": [["Pt", "2e", 0.0797, 0.25, 0.4131], ["Pt", "2e", 0.4087, 0.25, 0.0855], ["V", "2e", 0.7924, 0.25, 0.7437], ["Se", "2e", 0.1542, 0.25, 0.5776], ["Se", "2e", 0.3562, 0.25, 0.9209], ["Se", "2e", 0.4573, 0.25, 0.2492], ["Se", "2e", 0.6762, 0.25, 0.5825], ["Se", "2e", 0.8264, 0.25, 0.911], ["Se", "2e", 0.9644, 0.25, 0.2457]], "relaxed_in": "r²SCAN+rVV10", "starting_structure": "a calculated one from the Alexandria database"}, "ground_state": {"method": "r²SCAN+rVV10", "program": "dft", "energy_above_hull_meV_per_atom": 60, "band_gap_eV": 0.0, "band_gap_with_spin_orbit_eV": 0.0, "magnetic_order": "ferromagnetic", "kind_of_order_is_decided_in_this_method": false}, "notes_on_the_results": {"notes": ["It isn't counted as a half-metal in HSE06: the minority spin has a gap of 0.68 eV, but the Fermi level lies at or beyond its lower edge.", "The remaining notes are on the crystal's structure and ground state.", "The crystal's relaxation began in space group C2/m with 9 atoms in the primitive cell, and didn't keep that symmetry.", "The magnetic order is undecided, since the lowest states are too close to rank with confidence.", "Spin–orbit coupling takes the ground state's density of states at the Fermi level from 0.16 to 0.23 per eV per atom."]}, "run_times": {"this_property": ["HSE06 single point with band energies, 2 runs (18 atoms, 48 k-points, bands at 11 k-points, spin-polarised): 2.4 to 2.9 min each on 32 vCPUs (AMD EPYC).", "PBEsol+U single point, 6 runs (18 atoms, 8 k-points, spin-polarised): 12 to 29 s each on 4 vCPUs, summing to 2.1 min.", "PBEsol+U search for the lowest filling of the orbitals (18 atoms, 8 k-points, spin-polarised, light settings): 5.9 min on 4 vCPUs (Intel Xeon).", "Together these used 3.4 vCPU-hours."]}}